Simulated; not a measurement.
{"formula": "Rb2O2H2SeCl4", "space_group": "Cmc2_1", "property": "spontaneous polarisation and its reversal", "method": {"name": "r²SCAN, by the Berry phase along a path from a relaxed non-polar structure, at 0 K", "program": "The DFT code, with our own scripts for that structure, the path, the branch and the barrier", "known_error": "No measurement tests this route's polarisation, but those of 22 ferroelectric phases were typically 28% from the measured ones in our tests."}, "notes": ["The polarisation by this route is the change from the reference, a non-polar structure halfway to the reversed crystal, on the one branch that the Berry phase follows over 6 points of a path from there to the crystal, which are interpolated and not relaxed. It is the charge that this route carries, and one that moves other atoms, or turns whole molecules, can give another size or the opposite sign.", "Protons move on this route. One that turns whole molecules or groups right over isn't tried, and may be far easier, with a polarisation of another size or the opposite sign.", "The reference was relaxed with its symmetry held, and is given with its own axes, origin and order of sites.", "The reference is the top of the path. Another route could be easier.", "References were sought only in the crystal's primitive cell. An antipolar order that needs a larger cell wasn't tried, and could lie far lower, even below the crystal.", "The remaining notes are on the crystal's structure and ground state.", "The gap in r²SCAN is typically 20 to 30% too narrow, by our tests."], "caution": "Some of these results are doubtful; see the notes after them.", "values": {"spontaneous_polarisation_μC_per_cm2": null, "switching_barrier_upper_bound_meV_per_atom": 139, "polar_well_depth_upper_bound_meV_per_atom": 139, "ideal_switching_field_upper_bound_MV_per_cm": 235, "polarisation_by_this_route_μC_per_cm2": 25.5, "its_components_along_the_axes_μC_per_cm2": {"c": 25.5}, "quanta_between_branches_μC_per_cm2": {"c": 30.7}, "shifts_along_the_polarisation_Å": {"Rb": 0.24, "O1": 0.22, "O2": -0.22, "H1": 0.07, "H2": 0.14, "Se": 0.51, "Cl1": 0.02, "Cl2": 0.38, "Cl3": 0.24}, "reference_band_gap_eV": 1.38, "reference_energy_above_the_crystal_meV_per_atom": 139, "reference_structure": {"space_group": "P222_1", "cell": {"a": 7.484, "b": 7.666, "c": 7.787}, "sites": [["Rb", "2a", 0.061, 0, 0], ["Rb", "2b", 0.4649, 0.5, 0], ["O", "2a", 0.4666, 0, 0], ["O", "2b", 0.0353, 0.5, 0], ["H", "4e", 0.454, 0.0606, 0.4224], ["Se", "2c", 0, 0.4987, 0.25], ["Cl", "4e", 0.2269, 0.2778, 0.7259], ["Cl", "4e", 0.2427, 0.2582, 0.2751]]}}, "structure": {"cell": {"a": 10.445, "b": 9.981, "c": 9.229}, "sites": [["Rb", "8b", 0.2141, 0.2411, 0], ["O", "4a", 0, 0.04, 0.9975], ["O", "4a", 0, 0.4546, 0.9498], ["H", "4a", 0, 0.0035, 0.4041], ["H", "4a", 0, 0.0331, 0.5663], ["Se", "4a", 0, 0.4876, 0.7785], ["Cl", "4a", 0, 0.2421, 0.7017], ["Cl", "4a", 0, 0.2654, 0.2897], ["Cl", "8b", 0.2376, 0.4955, 0.7492]], "relaxed_in": "r²SCAN", "starting_structure": "a measured one from the Crystallography Open Database"}, "ground_state": {"method": "r²SCAN", "program": "dft", "energy_above_hull_meV_per_atom": 0, "magnetic_order": "none"}, "notes_on_the_results": {"notes": ["The polarisation is given as this route's and not as the crystal's, since the route breaks covalent bonds of O and Se, and so doesn't show that a field could reverse the crystal.", "The shifts of the crystal's sites run from the reference to the crystal, and are measured from the mean of the O atoms. The largest shift in any direction is 0.70 Å, of H.", "The ideal field comes from the path's steepest slope of the energy against the polarisation, with the whole crystal turning over at once. That is 5.9 times the path's mean slope, against 1.5 in a simple double well. Much of it may therefore arise because the points between the ends aren't relaxed. Real crystals switch at far lower fields, by moving the walls between domains, if they don't break down first.", "The path has a gap at every point that was calculated.", "Another reference, in space group Cmcm, lies 142 meV per atom above the crystal. Its unrelaxed path's barrier is 142 meV per atom. It gives the same polarisation.", "Another reference, in space group Cmcm, lies 253 meV per atom above the crystal. Its unrelaxed path's barrier is 273 meV per atom. It gives the same polarisation."]}, "run_times": {"this_property": ["r²SCAN relaxation, 7 runs (22 atoms): from 6 s (3×3×3 k-mesh, 3 steps) to 31 s (32 k-points, 12 steps) on 16 vCPUs (AMD EPYC), summing to 1.8 min.", "r²SCAN single point, 2 runs (22 atoms, 96 k-points): 7 to 11 s each on 16 vCPUs (AMD EPYC).", "r²SCAN single point with band energies, 3 runs (22 atoms, 3×3×3 k-mesh): from 7 s (bands at 34 k-points) to 12 s (bands at 35 k-points) on 16 vCPUs (AMD EPYC), summing to 30 s.", "r²SCAN single point with band energies, 3 runs (22 atoms, 3×3×3 k-mesh): from 14 s (bands at 9 k-points) to 22 s (bands at 12 k-points) on 4 vCPUs (AMD EPYC), summing to 53 s.", "r²SCAN single point with Berry-phase polarisation, 21 runs (22 atoms, 100 k-points): 10 to 18 s each on 16 vCPUs (AMD EPYC), summing to 4.8 min.", "Together these used 2.0 vCPU-hours."]}}